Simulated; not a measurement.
{"formula": "LaRu2Al10", "space_group": "Cmcm", "property": "plasma frequency and Fermi velocity", "method": {"name": "r²SCAN", "program": "The DFT code and BoltzTraP2 26.3.1", "known_error": "In our tests on 28 metals, its plasma frequencies missed the measured ones by 13% in the median and were mostly too high, most of all in the magnets Fe and FeSn, at 1.7 and 2.6 times the measured."}, "notes": ["BoltzTraP2 interpolated the bands from 616 irreducible k-points. The sums over the Fermi surface are at 300 K, without spin–orbit coupling. The plasma frequency is Drude's, unscreened. All electrons are taken to have one mean free path λ, which isn't calculated. Correlations that make electrons heavier are left out."], "values": {"plasma_frequency_eV": 2.21, "rms_fermi_velocity_1e5_m_per_s": 3.75, "resistivity_times_mean_free_path_1e-16_ohm_m2": 40.9, "lowest_plasma_frequency_eV": 2.05, "highest_plasma_frequency_eV": 2.32, "resistivity_times_mean_free_path_along_best_axis_1e-16_ohm_m2": 38.2, "resistivity_times_mean_free_path_along_worst_axis_1e-16_ohm_m2": 45.7}, "structure": {"cell": {"a": 9.107, "b": 10.294, "c": 9.171}, "sites": [["La", "4c", 0, 0.1216, 0.25], ["Ru", "8d", 0.25, 0.25, 0], ["Al", "8e", 0.2295, 0, 0], ["Al", "8f", 0, 0.164, 0.6019], ["Al", "8f", 0, 0.3782, 0.0523], ["Al", "8g", 0.1481, 0.63, 0.25], ["Al", "8g", 0.2278, 0.3643, 0.25]], "relaxed_in": "r²SCAN", "starting_structure": "a calculated one from the Materials Project"}, "ground_state": {"method": "r²SCAN", "program": "dft", "energy_above_hull_meV_per_atom": 0, "magnetic_order": "none"}, "notes_on_the_results": {"notes": ["The plasma frequency is 2.32 eV along b, 2.25 along c and 2.05 along a, with a root mean square of 2.21. On their own k-mesh, these sums have 0.22 states per eV and atom at the Fermi level.", "The resistivity times λ is 38.2 × 10⁻¹⁶ Ω m² along b, 39.4 along c and 45.7 along a, with a harmonic mean of 40.9."]}, "run_times": {"this_property": ["r²SCAN single point with band energies, 7 runs (26 atoms, 108 k-points): from 11 s (bands at 42 k-points) to 47 s (bands at 616 k-points) on 16 vCPUs (AMD EPYC), summing to 3.6 min.", "BoltzTraP2, band interpolation and Boltzmann transport, 4 runs (26 atoms): from 2 s (6 bands, 42 irreducible k-points) to 4 s (7 bands, 616 irreducible k-points) on 4 vCPUs (AMD EPYC), summing to 11 s.", "Together these used 59 vCPU-minutes."]}}